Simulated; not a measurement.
{"formula": "BiAsO4", "space_group": "P2_1/c", "property": "Seebeck coefficient against doping and temperature", "of": {"carriers": "holes"}, "method": {"name": "Boltzmann equation at a constant relaxation time, on r²SCAN's bands with spin–orbit coupling", "program": "The DFT code and BoltzTraP2 26.3.1", "known_error": "In our only tests with gaps over 1 eV in r²SCAN, on three oxides and TiCoSb, whose gaps reach 2.2 eV, it fell short of all 14 measured coefficients, typically by a third."}, "notes": ["BoltzTraP2 interpolated the bands from 250 k-points that symmetry leaves distinct, and misses further points near the edges by about 1 meV.", "Each mass is that of one parabolic band with as many holes and the same conductivity or Seebeck coefficient.", "The values without an axis are for grains of all orientations side by side. In so low a symmetry the axes are the conductivity's principal ones, which are found anew at each doping and temperature.", "While one sign of carrier conducts, the coefficient depends on how the relaxation time changes with energy, and not on its length. The second set of values has scattering in proportion to the density of states, which in doped crystals missed measurements by more, nearly always falling short, and sometimes had the wrong sign.", "Doping only moves the Fermi level in the static crystal's bands, which is crude at 10²¹ per cm³. Phonon drag and polarons are left out, and whether the crystal can be so doped or so heated isn't calculated.", "The remaining notes are on the crystal's structure and ground state.", "With spin–orbit coupling a gap in r²SCAN is usually too narrow, so it needn't be nearer the real one than the gap without."], "caution": "Some of these results are doubtful; see the notes after them.", "structure": {"cell": {"a": 6.744, "b": 7.206, "c": 8.301, "beta": 126.66}, "sites": [["Bi", "4e", 0.1971, 0.1323, 0.2824], ["As", "4e", 0.3137, 0.6636, 0.202], ["O", "4e", 0.1347, 0.6433, 0.6124], ["O", "4e", 0.1629, 0.5035, 0.2372], ["O", "4e", 0.3599, 0.6018, 0.0267], ["O", "4e", 0.3878, 0.2076, 0.1084]], "relaxed_in": "r²SCAN", "starting_structure": "a measured one from the Crystallography Open Database"}, "values": {"net_doping_per_cm3": [1e+18, 1e+19, 1e+20, 1e+21], "seebeck_coefficient_microvolt_per_K": {"300 K": [686, 488, 293, 120], "600 K": [765, 566, 368, 174], "900 K": [803, 604, 406, 209]}, "seebeck_coefficient_with_scattering_by_density_of_states_microvolt_per_K": {"300 K": [605, 407, 215, 53], "600 K": [708, 510, 313, 129], "900 K": [768, 570, 373, 183]}, "seebeck_coefficient_by_axis_microvolt_per_K": {"best conducting": {"300 K": [675, 477, 282, 105], "600 K": [752, 554, 356, 162], "900 K": [792, 594, 395, 199]}, "second": {"300 K": [710, 512, 318, 144], "600 K": [781, 583, 384, 187], "900 K": [814, 616, 418, 219]}, "third": {"300 K": [714, 516, 324, 154], "600 K": [798, 600, 402, 206], "900 K": [829, 631, 432, 233]}}, "conductivity_over_relaxation_time_1e18_per_ohm_m_s": {"300 K": [0.01, 0.1, 1.0, 8.6], "600 K": [0.0067, 0.067, 0.66, 5.7], "900 K": [0.0047, 0.047, 0.47, 4.2]}, "conductivity_over_relaxation_time_by_axis_1e18_per_ohm_m_s": {"best conducting": {"300 K": [0.022, 0.22, 2.1, 17], "600 K": [0.013, 0.13, 1.2, 10], "900 K": [0.0085, 0.085, 0.84, 7.4]}, "second": {"300 K": [0.0067, 0.067, 0.67, 6.5], "600 K": [0.0051, 0.051, 0.51, 4.6], "900 K": [0.0038, 0.038, 0.38, 3.5]}, "third": {"300 K": [0.0028, 0.028, 0.28, 2.8], "600 K": [0.0023, 0.023, 0.23, 2.2], "900 K": [0.0019, 0.019, 0.19, 1.8]}}, "fermi_level_below_the_valence_band_top_eV": {"300 K": [-0.14, -0.08, -0.02, 0.06], "600 K": [-0.35, -0.23, -0.11, 0.02], "900 K": [-0.58, -0.4, -0.22, -0.03]}, "conductivity_mass_in_electron_masses": {"300 K": [2.7, 2.7, 2.7, 3.3], "600 K": [4.2, 4.2, 4.3, 4.9], "900 K": [5.9, 5.9, 6.0, 6.6]}, "seebeck_mass_in_electron_masses": {"300 K": [4.4, 4.4, 4.5, 4.5], "600 K": [4.1, 4.1, 4.1, 3.8], "900 K": [3.7, 3.7, 3.6, 3.5]}, "highest_power_factor_over_relaxation_time_1e10_W_per_m_K2_s": {"300 K": 14, "600 K": 18, "900 K": 19}, "doping_at_that_power_factor_per_cm3": {"300 K": 6e+20, "600 K": 8e+20, "900 K": 1e+21}, "seebeck_coefficient_at_that_power_factor_microvolt_per_K": {"300 K": 160, "600 K": 190, "900 K": 209}, "gap_of_these_bands_eV": 3.47}, "ground_state": {"method": "r²SCAN", "program": "dft", "energy_above_hull_meV_per_atom": 0, "magnetic_order": "none"}, "notes_on_the_results": {"notes": ["The bands have a gap of 3.47 eV, against a gap of 3.95 eV without spin–orbit coupling.", "Within 0.3 eV of their top, the valence bands have maxima at the zone-boundary point k = (0.5, 0, 0) (one valley), at a point near k = (0.38, 0.5, −0.67) (2 valleys, 0.13 eV lower), at a point near k = (0.5, 0.28, −0.5) (2 valleys, 0.14 eV lower), at the zone-boundary point k = (0, 0.5, 0) (one valley, 0.14 eV lower) and further off at other points. Here k is in the reciprocal axes of the conventional cell. Valleys with a barrier of under 15 meV between them count as one.", "The highest power factor is sought among the dopings of 10¹⁷ to 10²¹ per cm³ that give the coefficient the carriers' own sign, and leave the Fermi level within 0.5 eV of the gap. At 900 K it is still rising at one of those limits.", "The remaining notes are on the crystal's structure and ground state.", "Without spin–orbit coupling, a wide gap in r²SCAN of an oxide of Bi is typically within about 10% of the measured edge of absorption."]}, "run_times": {"this_property": ["r²SCAN+SOC single point with band energies, 4 runs (24 atoms, 36 k-points): from 27 s (bands at 26 k-points) to 81 s (bands at 110 k-points) on 16 vCPUs (AMD EPYC), summing to 3.8 min.", "BoltzTraP2, band interpolation and Boltzmann transport (24 atoms, 18 bands, 250 irreducible k-points): 6 s on 4 vCPUs (AMD EPYC).", "BoltzTraP2, band interpolation and search for valleys (24 atoms, 18 bands, 250 irreducible k-points): 3 s on 4 vCPUs (AMD EPYC).", "Together these used 61 vCPU-minutes."]}}